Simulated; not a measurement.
{"formula": "Y4C3", "space_group": "I-43d", "property": "dielectric response", "method": {"name": "r²SCAN perturbation theory, at 0 K", "program": "dft", "known_error": "In our tests against measurements, in r²SCAN, electronic permittivities of main-group and closed-shell compounds were typically 4% too high (65 crystals), and static ones over 40 were from 6 to 130% too high, the largest worst (8, mostly measured at room temperature)."}, "notes": ["In our tests on crystals that have gaps under 1.5 eV and no Pb or Bi, the electronic permittivity was up to 40% off.", "The indices and the reflectance, at normal incidence, hold well below the gap and above the vibrations, and the polarisability is by Clausius and Mossotti's relation.", "Tensors have x along a and y in the plane of a and b, and a Born tensor is that of the atom at its site's listed position, with a row for each direction of the field.", "The listed frequencies are harmonic, at Γ and transverse, with each degenerate set given once. Stability away from Γ wasn't calculated.", "The static permittivity is for a cell that keeps its shape, so it leaves out any part from a piezoelectric strain.", "The remaining notes are on the crystal's structure and ground state.", "In an intermetallic compound, boride, carbide or silicide of a transition metal, the gap in r²SCAN can be too wide as well as too narrow."], "caution": "Some of these results are doubtful; see the notes after them.", "structure": {"cell": {"a": 7.879}, "sites": [["Y", "16c", 0.0447, 0.0447, 0.0447], ["C", "12a", 0.375, 0, 0.25]], "relaxed_in": "r²SCAN", "starting_structure": "a calculated one from the Alexandria database"}, "values": {"static_permittivity": 81.6, "electronic_permittivity": 13.7, "ionic_permittivity": 67.9, "refractive_index": 3.71, "principal_refractive_indices": [3.708, 3.708, 3.708], "birefringence": 0.0, "reflectance_below_the_gap": 0.331, "electronic_polarisability_Å3_per_formula_unit": 23.6, "static_permittivity_tensor": [[81.6, 0, 0], [0, 81.6, 0], [0, 0, 81.6]], "electronic_permittivity_tensor": [[13.7, 0, 0], [0, 13.7, 0], [0, 0, 13.7]], "born_charges_e": [{"site": "Y", "mean": 3.35, "tensor": [[3.35, -0.36, -0.01], [-0.01, 3.35, -0.36], [-0.36, -0.01, 3.35]]}, {"site": "C", "mean": -4.47, "tensor": [[-4.02, 0, 0], [0, -4.69, -0.15], [0, 0.15, -4.69]]}], "infrared_active_frequencies_cm-1": [73, 121, 250, 418, 523], "permittivity_that_each_adds": [46.1, 2.45, 13.8, 4.12, 1.32], "other_optical_frequencies_cm-1": [98, 116, 128, 183, 186, 237, 249, 300, 306, 435, 527], "highest_polar_longitudinal_frequency_cm-1": 583}, "ground_state": {"method": "r²SCAN", "program": "dft", "energy_above_hull_meV_per_atom": 52, "magnetic_order": "none"}, "notes_on_the_results": {"notes": ["The least direct gap is only 0.80 eV in r²SCAN, whose gaps are usually too narrow, so the electronic permittivity and the figures that follow from it may be too large. In our tests r²SCAN's ε∞ was 7% above measurement in GaAs, but 29% in Cu₂O, whose band edge has d states.", "Of the 67.9 that the ions add to the mean permittivity, 46.1 comes from the vibration at 73 cm⁻¹ (kinetic energy 70% Y and 30% C) and 13.8 from that at 250 cm⁻¹ (64% C and 36% Y). The polar vibrations' mean frequency, weighted by what each adds and taken over inverse squares, is 86 cm⁻¹.", "The lowest optical vibration's kinetic energy is 70% Y and 30% C, and the highest one's 99% C."]}, "run_times": {"this_property": ["r²SCAN DFPT Γ-point phonons, permittivity and Born charges with their ground state (14 atoms, 6×6×6 k-mesh, further k-points of its own for the field's response): 86 s on 16 vCPUs (AMD EPYC).", "r²SCAN DFPT Γ-point phonons with their ground state (14 atoms, 9×9×9 k-mesh): 2.0 min on 16 vCPUs (AMD EPYC).", "Together these used 54 vCPU-minutes."]}}